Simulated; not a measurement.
{"formula": "K4Cd2PbSn", "space_group": "Amm2", "property": "band gap", "method": {"name": "HSE06, without phonons or spin–orbit coupling, but for the values that name the coupling", "program": "dft", "known_error": "In our tests on 27 semiconductors to which it gave under 1 eV, HSE06 missed the measured gap by 0.2 eV on average."}, "notes": ["The change that spin–orbit coupling makes to the gap is from HSE06 made self-consistent with it.", "Coordinates of k are in the reciprocal axes of the conventional cell.", "The remaining notes are on the crystal's structure and ground state.", "The ground state's two gaps alone don't show whether spin–orbit coupling has inverted the bands."], "caution": "Some of these results are doubtful; see the notes after them.", "values": {"band_gap_eV": 0.25, "gap_type": "indirect", "valence_top_at": "zone-boundary point k = (0, 1, 0)", "conduction_bottom_at": "Γ", "least_direct_gap_eV": 0.52, "least_direct_gap_at": "zone-boundary point k = (0, 1, 0)", "band_gap_with_spin_orbit_eV": 0.27, "least_direct_gap_with_spin_orbit_eV": 0.53}, "structure": {"cell": {"a": 6.479, "b": 10.977, "c": 8.613}, "sites": [["K", "4d", 0, 0.1721, 0], ["K", "4e", 0.5, 0.1735, 0.2891], ["Cd", "4c", 0.2509, 0, 0.6486], ["Pb", "2a", 0, 0, 0.3775], ["Sn", "2b", 0.5, 0, 0.9126]], "relaxed_in": "r²SCAN", "starting_structure": "a calculated one from the Open Quantum Materials Database"}, "ground_state": {"method": "r²SCAN", "program": "dft", "energy_above_hull_meV_per_atom": 0, "band_gap_eV": 0.14, "band_gap_with_spin_orbit_eV": 0.16, "magnetic_order": "none"}, "notes_on_the_results": {"notes": ["In so narrow a gap the coupling may have inverted the bands, which this calculation doesn't check."]}, "run_times": {"this_property": ["HSE06 single point with band energies, 6 runs (8 atoms): from 17 s (3×3×3 k-mesh, bands at 6 k-points) to 34 s (75 k-points, bands at 5 k-points) on 16 vCPUs (AMD EPYC), summing to 2.4 min.", "HSE06+SOC single point with band energies, 8 runs (8 atoms, 36 k-points): from 65 s (bands at 1 k-point) to 2.3 min (bands at 14 k-points) on 32 vCPUs (AMD EPYC), summing to 14 min.", "Together these used 7.8 vCPU-hours."]}}